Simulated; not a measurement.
{"formula": "Ge3O4", "space_group": "P4_2/mbc", "property": "point defect", "of": {"defect": "Cl on O's site", "site": ["O", "8g", 0.3317, 0.8317, 0.25]}, "method": {"name": "HSE06 supercell at one k-point, with the atoms held where r²SCAN left them after a search in PBEsol, and corrected for its size", "program": "VASP 6.6.1, with our DFT code for the band gap and the permittivities, and pydefect 0.10.1 for the correction"}, "notes": ["Charges from +1 to −1 were calculated, in a supercell of 56 atoms whose images lie 9.8 Å apart. There, at one mean-value k-point, away from Γ, VASP relaxed twelve defect structures with PBEsol, and then, with r²SCAN, the best at each charge that the defect held. A relaxation stops, often at its first step in the second functional, once it is predicted to gain under 4 meV more in the first or 8 meV in the second, and that gain is counted. One that runs out of steps may have up to 50 meV left. The size correction (after Kumagai and Oba) uses a static permittivity of 12.1 to 15.7 by axis. Of two sites it is on the one that is lowest at a charge of +1, by 0.54 eV in PBEsol. Its other charges were started only there, and on another site its levels may differ.", "Only the nearest neighbours are listed, so longer bonds may be left out.", "The remaining notes are on the crystal's structure and ground state.", "The gap in r²SCAN is typically 20 to 30% too narrow, by our tests."], "caution": "Some of these results are doubtful; see the notes after them.", "structure": {"cell": {"a": 8.042, "c": 5.641}, "sites": [["Ge", "4d", 0, 0.5, 0.25], ["Ge", "8h", 0.148, 0.1674, 0], ["O", "8g", 0.3317, 0.8317, 0.25], ["O", "8h", 0.1023, 0.6203, 0]], "relaxed_in": "r²SCAN", "starting_structure": "a guess, made by putting other elements into another crystal's structure, and relaxing or resizing it with learned potentials"}, "values": {"host_band_gap_eV": 3.18, "stable_charges": [1, 0, -1], "transition_levels": [{"charges": "+1/0", "above_valence_band_eV": 2.32, "below_conduction_band_eV": 0.86}, {"charges": "0/-1", "above_valence_band_eV": 2.55, "below_conduction_band_eV": 0.63}]}, "ground_state": {"method": "r²SCAN", "program": "our DFT code", "energy_above_hull_meV_per_atom": 100, "magnetic_order": "none"}, "notes_on_the_results": {"notes": ["VASP then ran HSE06 on four of the defect's structures and on the perfect cell, with the atoms held. Those are the states that were stable in r²SCAN or might become so, and the hybrid hasn't tested any other charge. The valence-band top is the perfect cell's highest level, moved by r²SCAN's step from its k-point to the true top, and the gap of 3.2 eV is HSE06's by our DFT code.", "As the Fermi level rises through the gap, the defect's charge goes from +1 to 0, then −1. (+1/0) lies 2.32 eV above the valence-band top and 0.86 eV below the conduction-band bottom. (0/−1) lies 2.55 eV above the valence-band top and 0.63 eV below the conduction-band bottom.", "Counting from the valence-band top, the study from r²SCAN's energies, in the same gap, has (+1/0) at 2.22 eV; (0/−1) at 2.49 eV.", "At a charge of +1, it has 3 Ge at 2.38 to 2.44 Å and 4 O at 2.73 to 2.84 Å, where O had 3 Ge at 1.91 to 1.94 Å and 4 O at 2.62 to 2.88 Å, and lies 0.3 Å off the site. At a charge of 0, with one unpaired electron and 54% of the atoms' spin on one Ge, it has 3 Ge at 2.33 to 2.76 Å and 3 O at 2.76 Å, where O had 3 Ge at 1.91 to 1.94 Å and 3 O at 2.62 to 2.88 Å, and lies 0.5 Å off the site. At a charge of −1, it has 2 Ge at 2.31 to 2.41 Å and 3 O at 2.79 Å, where O had 3 Ge at 1.91 to 1.94 Å and 3 O at 2.62 to 2.88 Å (of which 1 Ge is now 2.94 Å away), and lies 0.6 Å off the site, and 2 Ge atoms have moved 0.7 Å away from the defect's site.", "The charge 0 is stable by only 0.11 eV, which is within this method's error, so it may not be stable at all. HSE06 often makes so wide a gap too narrow, by a few tenths of an eV or, in the widest, by over 2 eV, so levels may lie further from one edge or both than is given, and one just inside the true gap may be missed.", "The remaining notes are on the crystal's structure and ground state.", "The crystal's relaxation began in space group Pbam with 28 atoms in the primitive cell, and ended within 0.03 Å of the higher symmetry of space group P4_2/mbc.", "Learned potentials relaxed some other structures of this formula and put them higher, and DFT didn't calculate them, so one may still be lower."], "on_the_method": {"known_error": "Twenty donors' levels were 0.13 eV from measured ones on average, but the eight deeper than 0.1 eV were 0.3 off and the worst 1.2."}}, "run_times": {"this_property": ["Our DFT code, r²SCAN single point (28 atoms, 24 k-points): 12 s on 4 vCPUs (Intel Xeon).", "Our DFT code, HSE06 single point with band energies (28 atoms, 36 k-points, bands at 1 k-point): 1.7 min on 16 vCPUs (Intel Xeon).", "Our DFT code, r²SCAN single point with band energies (28 atoms, 54 k-points, bands at 4 k-points): 13 s on 4 vCPUs (Intel Xeon).", "Our DFT code, r²SCAN DFPT Γ-point phonons, permittivity and Born charges with their ground state (28 atoms, 48 k-points, further k-points of its own for the field's response): 97 s on 16 vCPUs (AMD EPYC).", "pydefect, finite-size charge corrections, 17 runs: 2 to 3 s each on 4 vCPUs (AMD EPYC), summing to 40 s.", "Its runs, timed or not, include those on the perfect crystal, and the semilocal search for the defect's structures."]}}